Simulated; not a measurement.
{"formula": "KInS2", "space_group": "C2/c", "property": "relaxed structure and ground state", "method": {"name": "PBE+D3", "program": "dft", "in_general": "The crystal is relaxed with density functional theory in a plane-wave PAW code, using PBE+D3, with spin. That is PBE, a GGA functional, with the D3(BJ) correction for dispersion forces. DFT starts from a learned potential's guess (PET-MAD or PET-OMat) where that lies near the starting structure, and from the starting structure too where the guess goes far. A few collinear magnetic orders are tried wherever a moment survives, and the relaxation keeps the starting symmetry unless such an order lowers it. All this is at 0 K, for perfectly ordered crystals, without zero-point energy, spin–orbit coupling or a Hubbard U."}, "structure": {"cell": {"a": 10.994, "b": 10.992, "c": 15.064, "beta": 102.16}, "sites": [["K", "8f", 0.0445, 0.2009, 0.3829], ["K", "8f", 0.2058, 0.4552, 0.1191], ["In", "8f", 0.0986, 0.18, 0.6554], ["In", "8f", 0.1507, 0.4283, 0.8481], ["S", "4e", 0, 0.435, 0.25], ["S", "4e", 0, 0.9577, 0.25], ["S", "8f", 0.043, 0.3147, 0.9496], ["S", "8f", 0.2007, 0.0626, 0.5515], ["S", "8f", 0.2368, 0.1995, 0.243]], "relaxed_in": "PBE+D3", "starting_structure": "a measured one from the Crystallography Open Database", "before_relaxation": {"space_group": "C2/c", "cell": {"a": 11.003, "b": 10.995, "c": 15.021, "beta": 100.6}, "sites": [["K", "8f", 0.0342, 0.1874, 0.384], ["K", "8f", 0.2168, 0.4382, 0.1165], ["In", "8f", 0.1004, 0.1885, 0.6552], ["In", "8f", 0.1478, 0.4361, 0.8448], ["S", "4e", 0, 0.4284, 0.25], ["S", "4e", 0, 0.9487, 0.25], ["S", "8f", 0.0485, 0.3129, 0.9464], ["S", "8f", 0.2017, 0.0643, 0.5557], ["S", "8f", 0.2403, 0.1879, 0.2494]]}}, "values": {"volume_Å3_per_atom": 27.81, "density_g_per_cm3": 3.26, "formation_energy_eV_per_atom": -0.999, "band_gap_eV": 2.17, "least_direct_gap_eV": 2.17, "magnetic_order": "none"}, "measured": ["Measured at an unlisted temperature: a = 11.003 Å, b = 10.995 Å, c = 15.021 Å and β = 100.60° (Eisenmann and Hofmann, Zeitschrift für Kristallographie 195, 318, 1991; COD 8104474). The relaxed volume is 0.4% smaller. In the measured cell, the relaxed fractional coordinates put every atom within 0.23 Å of its measured place."], "notes_on_the_results": {"notes": ["Relaxed KInS₂: space group C2/c, 32 atoms in the primitive cell, 27.81 Å³ per atom, 3.26 g/cm³", "Neighbours: K1 has 7 S (6 at 3.14 to 3.31 and 1 at 3.80 Å) [1 more S at 4.21 Å]. K2 has 7 S at 3.19 to 3.71 Å [1 more S at 4.33 Å]. In1 and In2 have 4 S at 2.46 to 2.49 Å [InS₄ tetrahedron, angles 102 to 116°]. S1, S2 and S5 have 2 In at 2.47 to 2.49 Å (105° apart) and 4 K at 3.23 to 3.42 Å. S3 and S4 have 2 In at 2.46 to 2.47 Å (103 to 105° apart) and 3 K (2 at 3.14 to 3.19 and 1 at 3.71 to 3.80 Å). The shortest K–In distance is 3.85 Å, K–K 3.86 Å and In–In 3.86 Å.", "Formation energy: −0.999 eV per atom, from bcc K (space group Im-3m), fcc In (space group Fm-3m, not its usual form) and orthorhombic S₈ (space group Fddd).", "Magnetism: no moments survive from a start with parallel spins.", "Band gap (PBE+D3): 2.17 eV, direct, at Γ."]}, "run_times": {"this_calculation": ["The learned potential PET-MAD, first guess at the structure, which DFT may not use (32 atoms): 13 s on 4 vCPUs (AMD EPYC).", "PBE+D3 single point (32 atoms, 12 k-points, spin-polarised): 53 s on 4 vCPUs (Intel Xeon).", "PBE+D3 single point (32 atoms, 48 k-points): 13 s on 16 vCPUs (AMD EPYC).", "PBE+D3 relaxation (32 atoms, 12 k-points, 8 steps): 16 s on 16 vCPUs (AMD EPYC).", "PBE+D3 single point with band energies (32 atoms, 16 k-points, bands at 51 k-points): 27 s on 16 vCPUs (Intel Xeon).", "PBE+D3 single point with band energies (32 atoms, 16 k-points, bands at 5 k-points): 30 s on 4 vCPUs (Intel Xeon).", "s-dftd3, D3 dispersion energies at several volumes (32 atoms): 1 s on 4 vCPUs (AMD EPYC).", "Together these used 21 vCPU-minutes."]}}